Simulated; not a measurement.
{"formula": "Rb3NaTl2Cl6", "space_group": "C2/m", "property": "refractive index and optical absorption", "method": {"name": "r²SCAN+rVV10 by independent particles, moved to HSE06's gap, without excitons, local fields, phonons or spin–orbit coupling", "program": "dft", "known_error": "In our tests on 54 crystals with direct gaps over 1.2 eV, it missed the refractive index measured below the gap by 3% on average, while Abbe numbers were about a quarter too high, and absorption near the edge was often only half the measured."}, "notes": ["If p, d or f levels of Tl form a band edge, spin–orbit coupling mixes them, which can brighten a weak or forbidden transition, though not one that parity forbids, and can shrink the spread between polarisations.", "The onsets share the error of HSE06's gap. In our tests on ten halides of Tl or Pb, HSE06 without spin–orbit coupling missed the measured gap by 0.3 eV on average, either way.", "In our tests on five halides of Tl or Pb, HSE06's gap with the coupling was 0.4 to 1.0 eV narrower than the measured one.", "Coordinates of k are in the reciprocal axes of the conventional cell.", "The remaining notes are on the crystal's structure and ground state.", "Without spin–orbit coupling, the gap in r²SCAN+rVV10 of a halide of Tl or Pb is typically about 10% too narrow.", "With spin–orbit coupling a gap in r²SCAN+rVV10 is usually too narrow, so it needn't be nearer the real one than the gap without."], "caution": "Some of these results are doubtful; see the notes after them.", "structure": {"cell": {"a": 7.825, "b": 13.485, "c": 7.663, "beta": 109.89}, "sites": [["Rb", "2a", 0, 0, 0], ["Rb", "4g", 0, 0.3255, 0], ["Na", "2d", 0, 0.5, 0.5], ["Tl", "4h", 0, 0.164, 0.5], ["Cl", "4i", 0.27, 0, 0.7368], ["Cl", "8j", 0.2303, 0.3451, 0.7289]], "relaxed_in": "r²SCAN+rVV10", "starting_structure": "a calculated one from the Alexandria database"}, "values": {"refractive_index_at_long_wavelengths": 1.74, "electronic_permittivity": 3.02, "refractive_index_at_589_nm": 1.77, "refractive_index_at_589_nm_by_polarisation": {"nearly perpendicular to the ab plane": 1.76, "along b": 1.78, "at 4° from a": 1.78}, "birefringence_at_long_wavelengths": 0.015, "birefringence_at_589_nm": 0.016, "abbe_number": 29, "onset_of_direct_absorption_at_1_per_μm_eV": 4.85, "onset_above_band_gap_eV": 0.2, "onset_of_direct_absorption_at_10_per_μm_eV": 5.34, "direct_absorption_at_589_nm_per_μm": 0, "efficiency_of_an_ideal_solar_cell_0.5_μm_thick_by_direct_absorption_percent": 0.0}, "ground_state": {"method": "r²SCAN+rVV10", "program": "dft", "energy_above_hull_meV_per_atom": 37, "magnetic_order": "none"}, "notes_on_the_results": {"notes": ["Every transition is moved up by 0.63 eV, which makes the least direct gap 4.66 eV, as in HSE06. That is also its band gap, to within 0.02 eV.", "The transition across r²SCAN+rVV10's least direct gap, at the zone-boundary point k = (0, 0, 0.5), is forbidden or nearly so: its Kane energy 2|p|²/m is under 0.01 eV. The first transition at that point whose mean Kane energy is 1 eV or more lies 0.13 eV higher.", "Some polarisation reaches 1 per μm at 4.80 eV, and at 5.21 eV all of them do, a spread of 0.41 eV. The first polarisation lies perpendicular to the ab plane and the last along b, 90° apart.", "Up to 12 eV, the mean ε₂, smoothed by 0.1 eV, has peaks of 4.8 at 6.8 eV, 2.5 at 8.5 eV and 2.9 at 9.9 eV.", "Spin–orbit coupling, which is left out, narrows the least direct gap by 0.18 eV, and may move the onsets by as much."]}, "run_times": {"this_property": ["HSE06 single point with band energies (12 atoms, 20 k-points, bands at 5 k-points): 40 s on 16 vCPUs (Intel Xeon).", "r²SCAN+rVV10 single point with independent-particle optics (12 atoms, 60 k-points, 119 bands, k·p interpolation between the k-points): 41 s on 4 vCPUs (Intel Xeon).", "r²SCAN+rVV10 single point with independent-particle optics (12 atoms, 60 k-points, 1 k-point for the optics, 32 empty bands): 25 s on 4 vCPUs (Intel Xeon).", "Together these used 15 vCPU-minutes."]}}